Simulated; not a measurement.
{"formula": "ZrPtGa", "space_group": "P-62c", "property": "electric field gradients and quadrupole couplings", "method": {"name": "r²SCAN", "program": "dft", "known_error": "These runs use's own PAW data, which differ from the ground state's."}, "notes": ["The gradients are for atoms at rest. Vzz is the tensor's principal value of largest size. A coupling is the size of eQVzz/h, for the isotope's tabulated quadrupole moment Q (Stone, IAEA, INDC(NDS)-0833, 2021). A site's number counts its element's sites in the structure's order.", "Spin–orbit coupling is left out, which can move the gradients at and beside Pt. In our tests it moved some heavy elements' by next to nothing, and Bi's in Bi₂Se₃ by over half."], "caution": "Some of these results are doubtful; see the notes after them.", "values": {"sites": {"Zr": {"Vzz_1e21_V_per_m2": -5.08, "asymmetry": 0.99, "isotope": "91Zr", "quadrupole_coupling_size_MHz": 21.6, "highest_NQR_line_MHz": 5.74}, "Pt1": {"Vzz_1e21_V_per_m2": 22.4, "asymmetry": 0.0, "Vzz_axis": "along c"}, "Pt2": {"Vzz_1e21_V_per_m2": 14.9, "asymmetry": 0.0, "Vzz_axis": "along c"}, "Ga": {"Vzz_1e21_V_per_m2": 3.18, "asymmetry": 0.89, "isotope": "69Ga", "quadrupole_coupling_size_MHz": 13.1, "highest_NQR_line_MHz": 7.39}}}, "structure": {"cell": {"a": 7.156, "c": 7.122}, "sites": [["Zr", "6h", 0.0219, 0.4087, 0.25], ["Pt", "2b", 0, 0, 0.25], ["Pt", "4f", "1/3", "2/3", 0.5316], ["Ga", "6g", 0.7332, 0, 0]], "relaxed_in": "r²SCAN", "starting_structure": "a calculated one from the Materials Project"}, "ground_state": {"method": "r²SCAN", "program": "dft", "energy_above_hull_meV_per_atom": 0, "magnetic_order": "none"}, "notes_on_the_results": {"notes": ["By Löwdin's projections in the DFT code, Pt1's d orbitals hold 8.88 electrons, and dxy + dx²−y² − (dxz + dyz)/2 − dz² is −0.04, with z along the axis of Vzz; Pt2's d orbitals hold 8.85 electrons, and dxy + dx²−y² − (dxz + dyz)/2 − dz² is 0.00, with z along the axis of Vzz. These counts move charge from anions to cations, so they compare only between sites with like neighbours, and to about 0.03 electron. A positive imbalance makes Vzz more positive, but uneven p orbitals, which aren't counted, often outweigh it.", "The gradient at Pt1 and Pt2 is what is left of large parts that cancel.", "At Zr and Ga, a coarser mesh of k-points may change the gradient by up to a quarter, or by 0.04 × 10²¹ V/m² where it is small.", "We haven't compared a gradient at Pt1 and Pt2 with measurement, so the known error doesn't cover it.", "Where the asymmetry is near 1, Vzz's sign and axis say little.", "The remaining notes are on the crystal's structure and ground state.", "Spin–orbit coupling takes the ground state's density of states at the Fermi level from 0.36 to 0.27 per eV per atom."]}, "run_times": {"this_property": ["r²SCAN single point with electric field gradients (18 atoms, 9×9×9 k-mesh): 3.1 min on 4 vCPUs (Intel Xeon).", "r²SCAN single point with electric field gradients on a coarser k-mesh as a check (18 atoms, 7×7×7 k-mesh): 33 s on 4 vCPUs (Intel Xeon).", "r²SCAN single point (18 atoms, 7×7×7 k-mesh): 62 s on 4 vCPUs (AMD EPYC).", "Together these used 19 vCPU-minutes."]}}